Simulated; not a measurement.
{"formula": "BeO", "space_group": "P4_2/mnm", "property": "electric field gradients and quadrupole couplings", "method": {"name": "r²SCAN", "program": "dft", "known_error": "In our tests on 74 crystals, 83 quadrupole couplings of various elements lay typically 10% from the measured ones, and within 25% four times in five, though small ones can be far off."}, "notes": ["The gradients are for atoms at rest. Vzz is the tensor's principal value of largest size. A coupling is the size of eQVzz/h, for the isotope's tabulated quadrupole moment Q (Stone, IAEA, INDC(NDS)-0833, 2021).", "The remaining notes are on the crystal's structure and ground state.", "A real form can lie above another if it is made at high pressure or temperature. DFT can also misrank two forms, as r²SCAN puts rutile above anatase, and hcp Co above bcc.", "The gap in r²SCAN is typically 20 to 30% too narrow, by our tests."], "caution": "The crystal's structure or ground state is in some doubt; see the notes after the results.", "structure": {"cell": {"a": 4.604, "c": 2.683}, "sites": [["Be", "4f", 0.1733, 0.1733, 0], ["O", "4g", 0.1888, 0.8112, 0]], "relaxed_in": "r²SCAN", "starting_structure": "a calculated one from the Materials Project"}, "values": {"sites": {"Be": {"Vzz_1e21_V_per_m2": 0.177, "asymmetry": 0.74, "isotope": "9Be", "quadrupole_coupling_size_MHz": 0.227, "highest_NQR_line_MHz": 0.123}, "O": {"Vzz_1e21_V_per_m2": -1.0, "asymmetry": 0.77, "Vzz_axis": "at right angles to c", "isotope": "17O", "quadrupole_coupling_size_MHz": 0.619, "highest_NQR_line_MHz": 0.17}}}, "measured": ["Measured on BeO (P63mc): quadrupole coupling 0.0394 MHz (for Be, for ⁹Be, by nuclear magnetic resonance, on a single crystal)."], "ground_state": {"method": "r²SCAN", "program": "dft", "energy_above_hull_meV_per_atom": 15, "magnetic_order": "none"}, "notes_on_the_results": {"notes": ["By Löwdin's projections, O's p orbital along the axis of Vzz holds 1.69 electrons, and the two across it 1.67 each on average. These counts move charge from anions to cations, so they compare only between sites with like neighbours, and to about 0.03 electron. So small an imbalance says little about the gradient.", "The remaining notes are on the crystal's structure and ground state.", "The crystal lies 15 meV per atom above another structure of this formula, a measured one (COD 9008861) in space group P6_3mc."]}, "run_times": {"this_property": ["r²SCAN single point with electric field gradients (8 atoms, 648 k-points): 3 s on 4 vCPUs (AMD EPYC).", "r²SCAN single point (8 atoms, 648 k-points): 3 s on 4 vCPUs (AMD EPYC).", "Together these used 24 vCPU-seconds."]}}